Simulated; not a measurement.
{"formula": "MgZnSe2", "space_group": "R3m", "property": "point defect", "of": {"defect": "Nd on Zn's site"}, "method": {"name": "r²SCAN+rVV10 supercell at one k-point, searched from several starting structures in PBEsol, corrected for its size, and set against HSE06's band edges, with the 4f electrons of Nd held in the core, as many as Nd³⁺ has", "program": "VASP 6.6.1, with our DFT code for the band edges and the permittivity, and pydefect 0.10.1 for the correction", "known_error": "This sort of defect wasn't checked systematically, but donors' levels deeper than 0.1 eV were 0.4 eV from measured ones on average, and anion vacancies' 0.6 eV; any level at which the 4f shell of Nd gains or loses an electron is missing, and so is any charge that needs one; formation energies were 0.5 eV off for Schottky and Frenkel pairs, nearly all in halides, and a like calculation of neutral oxygen vacancies was 0.8 eV off."}, "notes": ["Charges from +1 to −1 were calculated, in a supercell of 48 atoms whose images lie 10.8 Å apart. There, at one mean-value k-point, away from Γ, VASP relaxed eleven defect structures with PBEsol, and then, with r²SCAN+rVV10, the best at each charge that the defect held. A relaxation stops, often at its first step in the second functional, once it is predicted to gain under 4 meV more in the first or 8 meV in the second, and that gain is counted. One that runs out of steps may have up to 50 meV left. The size correction (after Kumagai and Oba) uses a static permittivity of 7.7 to 8.2 by axis.", "The remaining notes are on the crystal's structure and ground state.", "The gap in r²SCAN+rVV10 is typically 20 to 30% too narrow, by our tests."], "caution": "Some of these results are doubtful; see the notes after them.", "values": {"host_band_gap_eV": 2.77, "stable_charges": [1, 0], "transition_levels": [{"charges": "+1/0", "above_valence_band_eV": 2.73, "below_conduction_band_eV": 0.04, "kind": "shallow donor"}], "formation_energy_with_fermi_level_at_valence_band_top_eV": {"+1": -0.31, "0": 2.42, "-1": 5.58}, "formation_energy_with_fermi_level_in_mid_gap_eV": 1.07, "growth_for_these_energies": {"favours_the_defect": "most", "chemical_potentials_from_elements_at_0_K_eV": {"Nd": -3.1, "Zn": -0.01}, "in_equilibrium_with": ["the phases into which the crystal would decompose, in its place", "solid ZnSe from the Materials Project", "solid Nd₂Se₃ (structure by analogy)", "solid NdZn₁₃ (structure by analogy)"]}}, "structure": {"cell": {"a": 4.084, "c": 20.106}, "sites": [["Mg", "3a", 0, 0, 0], ["Zn", "3a", 0, 0, 0.5001], ["Se", "3a", 0, 0, 0.1279], ["Se", "3a", 0, 0, 0.6216]], "relaxed_in": "r²SCAN+rVV10", "starting_structure": "a calculated one from the Alexandria database"}, "ground_state": {"method": "r²SCAN+rVV10", "program": "our DFT code", "energy_above_hull_meV_per_atom": 32, "magnetic_order": "none"}, "notes_on_the_results": {"notes": ["Aligned by the mean electrostatic potential, HSE06's valence-band top lies 0.33 eV below r²SCAN+rVV10's, and its conduction-band bottom 0.21 eV above r²SCAN+rVV10's, whose gap is 2.22 eV with the supercell's settings. Unless it is said below, a deep level stays put while those edges move, so its depth changes by that edge's shift.", "The level (+1/0) is shallow: no deeper state of its electron was found by a search that began in PBEsol, and a hydrogen-like model with a calculated band mass of 0.17 free-electron masses binds it by roughly 0.035 eV. No negative state was found to be stable in the gap (though the crossing (+1/−1) lies only 0.18 eV inside the conduction band).", "At a charge of +1, it has 4 Se at 2.78 to 2.81 Å, where Zn had 4 Se at 2.44 to 2.48 Å.", "At a charge of −1 it or the atoms near it can rearrange, but the best such structure that was found misses being stable by 0.39 eV where it comes nearest: it has 4 Se at 2.80 to 2.92 Å and 1 Zn at 2.97 Å, where Zn had 4 Se at 2.44 to 2.48 Å, and one Zn atom has moved 1.4 Å towards the defect's site.", "These energies put the crystal 32 meV per atom above its competing phases of other formulas, so it is taken as level with them, which narrows the chemical potentials' range or fixes them.", "The 4f electrons of Nd are held in the core, so any band edge, level or trapping that they would bring is left out. At a charge of −1 the extra electrons spread widely from each of the search's usual starting structures that settled in PBEsol, whose conduction band lies too low. So four distorted starting structures were relaxed again at a k-point where that band lies 0.53 eV higher. The lowest structure that kept those electrons localised was relaxed in r²SCAN+rVV10 at the usual k-point, and kept them there too.", "With the Fermi level less than 0.31 eV above the valence-band top its energy is below zero, so it would form until it had pushed the Fermi level back.", "Only the nearest neighbours are listed, so longer bonds may be left out. HSE06 often makes so wide a gap too narrow, by a few tenths of an eV or, in the widest, by over 2 eV, so levels may lie further from one edge or both than is given, and one just inside the true gap may be missed. The edges' error also passes into the formation energies of charged states, and of those with a shallow or localised carrier.", "The remaining notes are on the crystal's structure and ground state.", "Another structure of this formula, one from Alexandria in space group Pna2_1, lies 8 meV per atom below the crystal."]}, "run_times": {"this_property": ["Our DFT code, r²SCAN single point, 2 runs (4 atoms): 5 s (108 k-points) and 8 s (500 k-points) on 4 vCPUs (AMD EPYC).", "Our DFT code, r²SCAN single point with band energies, 2 runs (4 atoms, 108 k-points): 4 s (bands at 3 k-points) and 6 s (bands at 68 k-points) on 4 vCPUs (AMD EPYC).", "Our DFT code, HSE06 single point (4 atoms, 108 k-points): 12 s on 16 vCPUs (AMD EPYC).", "Our DFT code, r²SCAN single point with band energies (4 atoms, 196 k-points, bands at 4 k-points): 4 s on 4 vCPUs (AMD EPYC).", "Our DFT code, r²SCAN DFPT Γ-point phonons, permittivity and Born charges with their ground state (4 atoms, 196 k-points, further k-points of its own for the field's response): 30 s on 4 vCPUs (AMD EPYC).", "pydefect, finite-size charge corrections, 12 runs: 2 to 3 s each on 4 vCPUs (AMD EPYC), summing to 25 s.", "Its runs, timed or not, include those on the perfect crystal, and any on an element, but not those behind its hull of competing phases."]}}